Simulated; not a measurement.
{"formula": "C7H11O15S2Sc3", "space_group": "P-1", "property": "orbital make-up of the electronic states", "method": {"name": "r²SCAN+rVV10, with Löwdin's projections of the states", "program": "our DFT code", "known_error": "In our tests on 61 crystals, our DFT code and VASP agreed within 0.05 eV on a centre and 1 point on a share nine times in ten, but another choice of orbitals often changes a share by 10 to 60% of itself, and typically moves a centre by 0.1 eV, or by 0.3 for an early metal's d and 0.7 for a metal's p."}, "notes": ["Our DFT code projects the states on free atoms' orbitals, made orthogonal by Löwdin's method, and our own script averages over energy, so counts and shares are approximate.", "A shell's centre is the mean energy of the middle 80% of its filled states, over all its element's atoms, and its marks are the means around their 10% and 90% points. Its count includes its share of the bonds, so a formally empty shell has one too.", "Energies are from the valence-band top, and states are counted down to −12 eV. A shell may have gaps between its marks, so its centre is a mean and needn't be a level. Weight in a distant band can pull a mark far out, and the centre too.", "The shares of the highest filled and the lowest empty state are means over any states that are degenerate with them. Those within 0.3 eV can differ, since a flatter band nearby can outweigh that state.", "The rest of the states lies in shells that aren't named, such as most elements' outer s, or in no orbital, as between the atoms. Most metals' empty p shells aren't projected on, so their neighbours' counts and shares take in part of that weight.", "The d shell of Sc is wide enough to take in part of the neighbours' states, so its weight in the filled states can be too high.", "The remaining notes are on the crystal's structure and ground state.", "The gap in r²SCAN+rVV10 is typically 20 to 30% too narrow, by our tests."], "caution": "Some of these results are doubtful; see the notes after them.", "structure": {"cell": {"a": 7.744, "b": 9.593, "c": 11.588, "alpha": 65.91, "beta": 81.16, "gamma": 85.2}, "sites": [["Sc", "2i", 0.0045, 0.1278, 0.3517], ["Sc", "2i", 0.0717, 0.4618, 0.88], ["Sc", "2i", 0.1494, 0.4552, 0.4102], ["H", "2i", 0.0549, 0.6989, 0.2204], ["H", "2i", 0.1091, 0.7281, 0.4599], ["H", "2i", 0.1993, 0.1315, 0.8344], ["H", "2i", 0.253, 0.9145, 0.4456], ["H", "2i", 0.2648, 0.6967, 0.7268], ["H", "2i", 0.2668, 0.4801, 0.0617], ["H", "2i", 0.3074, 0.2369, 0.3426], ["H", "2i", 0.297, 0.8565, 0.2173], ["H", "2i", 0.3141, 0.4006, 0.6252], ["H", "2i", 0.3851, 0.2652, 0.5866], ["H", "2i", 0.4947, 0.7116, 0.9141], ["C", "2i", 0.1318, 0.1171, 0.0744], ["C", "2i", 0.2367, 0.0052, 0.0302], ["C", "2i", 0.2578, 0.0305, 0.9018], ["C", "2i", 0.3116, 0.8751, 0.1175], ["C", "2i", 0.3549, 0.9267, 0.8611], ["C", "2i", 0.4019, 0.7704, 0.0749], ["C", "2i", 0.4259, 0.7945, 0.9466], ["O", "2i", 0.0462, 0.5909, 0.2446], ["O", "2i", 0.0487, 0.221, 0.9955], ["O", "2i", 0.0818, 0.6225, 0.4795], ["O", "2i", 0.1264, 0.9178, 0.4638], ["O", "2i", 0.133, 0.0979, 0.1887], ["O", "2i", 0.1407, 0.6761, 0.7422], ["O", "2i", 0.1551, 0.4795, 0.0341], ["O", "2i", 0.1865, 0.2678, 0.3603], ["O", "2i", 0.2102, 1.0037, 0.658], ["O", "2i", 0.3045, 0.3542, 0.5666], ["O", "2i", 0.3276, 0.378, 0.8169], ["O", "2i", 0.3937, 0.5713, 0.3098], ["O", "2i", 0.4638, 0.4824, 0.1366], ["O", "2i", 0.4632, 0.8289, 0.6819], ["O", "2i", 0.5006, 0.0975, 0.6342], ["S", "2i", 0.3867, 0.9655, 0.6962], ["S", "2i", 0.4868, 0.5977, 0.1827]], "relaxed_in": "r²SCAN+rVV10", "starting_structure": "a measured one from the Crystallography Open Database"}, "values": {"filled_shells": {"Sc 3d": {"electrons_per_atom": 1.1, "centre_eV": -2.73, "lower_mark_eV": -5.9, "upper_mark_eV": -0.8}, "H 1s": {"electrons_per_atom": 0.4, "centre_eV": -5.44, "lower_mark_eV": -8.4, "upper_mark_eV": -3.2}, "C 2p": {"electrons_per_atom": 2.7, "centre_eV": -4.42, "lower_mark_eV": -9.6, "upper_mark_eV": -0.5}, "O 2p": {"electrons_per_atom": 4.9, "centre_eV": -2.61, "lower_mark_eV": -6.3, "upper_mark_eV": -0.5}, "S 3p": {"electrons_per_atom": 1.5, "centre_eV": -6.6, "lower_mark_eV": -10.3, "upper_mark_eV": -4.0}}, "shares_within_0.3_eV_of_the_valence_band_top_percent": {"O 2p": 68, "C 2p": 29, "Sc 3d": 1, "the rest": 1}, "shares_within_0.3_eV_of_the_conduction_band_bottom_percent": {"C 2p": 76, "O 2p": 15, "Sc 3d": 4, "S 3p": 1, "the rest": 4}, "shares_of_the_highest_filled_state_percent": {"O 2p": 87, "C 2p": 11, "the rest": 2}, "shares_of_the_lowest_empty_state_percent": {"C 2p": 75, "O 2p": 16, "Sc 3d": 5, "S 3p": 1, "the rest": 4}}, "ground_state": {"method": "r²SCAN+rVV10", "program": "our DFT code", "energy_above_hull_meV_per_atom": 108, "magnetic_order": "none"}, "notes_on_the_results": {"notes": ["What a shell has below the lowest energy that is counted, as in the 2s bands of N, O and F, is left out, so its count can be short. That limit may run through a band here, so the marks and centres of S 3p may depend on it."]}, "run_times": {"this_property": ["Our DFT code, r²SCAN+rVV10 single point with density of states (76 atoms, 36 k-points, 336-point k-mesh for the density of states): 19 min on 16 vCPUs (AMD EPYC)."]}}